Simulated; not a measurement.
{"material": "amorphous Hf₀.₇Ta₀.₃O₂.₁₅ on SiGe₃", "family": "amorphous insulators on silicon, germanium and other cubic channels", "design": {"channel": "SiGe3", "host": "Hf", "guest": "Ta", "share": 0.3, "nitrogen": 0}, "what": "one cell of amorphous Hf₀.₇Ta₀.₃O₂.₁₅", "formula": "Hf23Ta10O71", "method": "Quenched from the melt with the learned potential PET-MAD, which also gave the vibrations, and relaxed with its cell in r²SCAN (our DFT code). The gap with vibrations is from one snapshot, so its difference from the gap at rest is noisy. A gap is at Γ. It passes over one filled level for every 20 anions, and up to as many empty ones that are spread over fewer than ten atoms. The optical permittivity is from r²SCAN in VASP.", "check_against_measurements": {"summary": "This method failed its check, against internal photoemission from one group on 12 channels and photoemission from seven groups on silicon. Between channels, a change in the insulator's conduction edge over the channel's valence edge was 0.68 eV off (root mean square), where 0.5 was allowed and predicting no change gives 0.70. A change of insulator was 0.69 eV off for electrons, against 0.64, and 0.87 for holes, against 0.92. Without silica, both were about twice as far off as predicting no change. Against internal photoemission, the conduction edges of insulators other than silica lay 0.5 eV too low on silicon, on average, and 0.5 eV too high on germanium. Barriers for holes were 0.7 eV too high on average, and Al₂O₃'s and HfO₂'s on silicon 0.9 to 2.3 eV too high. Nine of the alloy channels weren't compared, SiGe among them. The channel's gap, which the barrier for electrons subtracts, is unchecked, as are the density, the permittivity and the bonds.", "properties": {}}, "caveats": ["By our own rule, a cell is partly crystallised if its cations' strongest Bragg peak is over half a perfect crystal's. Glassy ones have 0.15 to 0.4 of it, and some lie between.", "The hybrid's gaps of these glasses can miss those of real films by about 2 eV either way. Silica's is 9.9 eV against a measured 8.9 (Afanas'ev and Stesmans, 2000)."], "quench_ps": 13.8, "partly_crystallised": false, "density_g_cm3": 8.583, "optical_permittivity_zz": 4.24, "gap_ev": {"r2scan": 4.232, "hse06": 5.229, "dielectric_dependent_pbe0": 5.868, "dielectric_dependent_pbe0_with_vibrations": 5.892}, "cations": {"Hf": {"anions_around": 6.174, "median_bond_angstrom": 2.094}, "Ta": {"anions_around": 5.8, "median_bond_angstrom": 1.974}}, "largest_force_left_ev_angstrom": 0.05, "structure_from_learned_potential": {"lattice_angstrom": [[11.122, 0.0, 0.0], [0.0, 11.122, 0.0], [0.0, 0.0, 11.122]], "sites_fractional": [["O", 0.9136, 0.1447, 0.8945], ["Hf", 0.65, 0.4996, 0.2068], ["Hf", 0.6188, 0.8742, 0.627], ["O", 0.328, 0.5254, 0.6368], ["Hf", 0.4807, 0.5997, 0.6067], ["O", 0.8731, 0.7869, 0.044], ["O", 0.2492, 0.2796, 0.569], ["Hf", 0.7378, 0.1226, 0.8299], ["O", 0.3425, 0.057, 0.2888], ["O", 0.0255, 0.8757, 0.2624], ["Hf", 0.2889, 0.8868, 0.6004], ["O", 0.1166, 0.8174, 0.6447], ["O", 0.9607, 0.7805, 0.8136], ["O", 0.0715, 0.9878, 0.9328], ["O", 0.818, 0.4695, 0.6217], ["Hf", 0.9944, 0.1458, 0.0647], ["O", 0.3036, 0.8067, 0.7798], ["O", 0.7393, 0.9513, 0.9164], ["Hf", 0.228, 0.3934, 0.6939], ["O", 0.0881, 0.1123, 0.2187], ["O", 0.964, 0.0227, 0.6881], ["Hf", 0.8651, 0.9472, 0.3115], ["O", 0.2168, 0.2982, 0.3237], ["O", 0.1748, 0.7398, 0.9725], ["O", 0.9199, 0.6605, 0.5217], ["O", 0.8301, 0.5607, 0.1575], ["O", 0.6922, 0.4234, 0.026], ["O", 0.1442, 0.2023, 0.9689], ["O", 0.4874, 0.8792, 0.0645], ["O", 0.9267, 0.4207, 0.843], ["Ta", 0.2033, 0.5854, 0.0296], ["Ta", 0.7565, 0.5761, 0.5087], ["Ta", 0.7953, 0.7727, 0.8871], ["O", 0.5629, 0.1754, 0.8646], ["O", 0.5469, 0.0876, 0.152], ["O", 0.6915, 0.9443, 0.2542], ["O", 0.2213, 0.4787, 0.8904], ["Ta", 0.9353, 0.3615, 0.6864], ["O", 0.6183, 0.9545, 0.4769], ["Hf", 0.1338, 0.8466, 0.839], ["O", 0.8954, 0.118, 0.3706], ["O", 0.4204, 0.3603, 0.4107], ["O", 0.3679, 0.013, 0.9148], ["O", 0.4608, 0.8313, 0.2981], ["O", 0.8132, 0.2396, 0.7081], ["Ta", 0.5641, 0.271, 0.0454], ["Hf", 0.2803, 0.3187, 0.9722], ["O", 0.5066, 0.1592, 0.4091], ["O", 0.0018, 0.4104, 0.3801], ["Hf", 0.8827, 0.4544, 0.0123], ["Hf", 0.579, 0.5688, 0.9323], ["O", 0.2018, 0.0186, 0.7404], ["Hf", 0.3173, 0.4567, 0.2926], ["Ta", 0.1771, 0.9621, 0.2964], ["O", 0.4128, 0.6624, 0.9765], ["Hf", 0.3219, 0.1885, 0.435], ["O", 0.9723, 0.244, 0.5456], ["O", 0.2778, 0.6372, 0.1805], ["Ta", 0.9257, 0.6982, 0.1876], ["O", 0.0358, 0.5653, 0.0581], ["O", 0.2434, 0.9155, 0.1466], ["O", 0.869, 0.9299, 0.4963], ["O", 0.596, 0.4746, 0.5293], ["O", 0.3235, 0.2683, 0.8018], ["Ta", 0.5671, 0.2981, 0.4986], ["Hf", 0.939, 0.8266, 0.6256], ["O", 0.7761, 0.6062, 0.9092], ["O", 0.5087, 0.242, 0.6398], ["Hf", 0.4193, 0.1181, 0.7527], ["O", 0.6492, 0.6991, 0.5436], ["O", 0.394, 0.2119, 0.0625], ["Hf", 0.8381, 0.1172, 0.553], ["Hf", 0.4459, 0.8371, 0.8882], ["O", 0.2219, 0.5421, 0.4181], ["Hf", 0.3758, 0.0273, 0.0941], ["Hf", 0.6993, 0.0075, 0.0853], ["Hf", 0.5307, 0.9912, 0.3308], ["O", 0.7213, 0.2399, 0.4829], ["O", 0.4772, 0.4047, 0.9713], ["O", 0.0672, 0.4715, 0.6168], ["O", 0.5815, 0.3308, 0.2024], ["Hf", 0.0488, 0.2258, 0.371], ["O", 0.8229, 0.76, 0.2965], ["O", 0.0379, 0.6391, 0.3029], ["Ta", 0.0656, 0.1063, 0.8003], ["O", 0.1561, 0.0911, 0.4315], ["O", 0.607, 0.6438, 0.1068], ["O", 0.2316, 0.8677, 0.4265], ["O", 0.715, 0.0356, 0.6735], ["Hf", 0.4455, 0.7132, 0.1687], ["O", 0.0818, 0.2717, 0.7495], ["O", 0.4806, 0.5525, 0.27], ["O", 0.5476, 0.5636, 0.7593], ["O", 0.442, 0.7813, 0.5904], ["O", 0.3662, 0.0497, 0.5794], ["O", 0.7741, 0.8033, 0.7075], ["O", 0.5088, 0.9477, 0.7518], ["Ta", 0.0582, 0.5472, 0.4454], ["O", 0.8689, 0.0295, 0.1383], ["O", 0.9376, 0.3101, 0.0992], ["O", 0.613, 0.7581, 0.8784], ["O", 0.7152, 0.1782, 0.022], ["O", 0.7477, 0.5114, 0.3586], ["O", 0.2562, 0.4268, 0.1178]]}, "structure_after_r2scan": {"lattice_angstrom": [[11.1, -0.19, 0.005], [-0.19, 10.894, 0.037], [0.005, 0.037, 11.283]], "sites_fractional": [["O", 0.9126, 0.1439, 0.8957], ["Hf", 0.6536, 0.4978, 0.2048], ["Hf", 0.6214, 0.8771, 0.6239], ["O", 0.3268, 0.5293, 0.634], ["Hf", 0.4833, 0.5997, 0.605], ["O", 0.8711, 0.785, 0.0443], ["O", 0.2479, 0.2775, 0.571], ["Hf", 0.7351, 0.1235, 0.8325], ["O", 0.3388, 0.0576, 0.2902], ["O", 0.0164, 0.8756, 0.2609], ["Hf", 0.29, 0.8756, 0.5928], ["O", 0.117, 0.8182, 0.6458], ["O", 0.963, 0.7802, 0.8143], ["O", 0.0679, 0.9842, 0.9321], ["O", 0.8203, 0.4752, 0.6181], ["Hf", 0.9929, 0.1434, 0.0652], ["O", 0.306, 0.8014, 0.7707], ["O", 0.7419, 0.9508, 0.9171], ["Hf", 0.2281, 0.3919, 0.6943], ["O", 0.083, 0.1142, 0.2206], ["O", 0.9673, 0.0215, 0.69], ["Hf", 0.8571, 0.9464, 0.3144], ["O", 0.2166, 0.3009, 0.3266], ["O", 0.1877, 0.7457, 0.9702], ["O", 0.9252, 0.6665, 0.517], ["O", 0.8338, 0.5562, 0.1575], ["O", 0.6925, 0.4179, 0.025], ["O", 0.1427, 0.2032, 0.9675], ["O", 0.4972, 0.8782, 0.061], ["O", 0.9278, 0.4292, 0.8404], ["Ta", 0.2117, 0.5876, 0.0289], ["Ta", 0.7605, 0.5811, 0.5027], ["Ta", 0.7973, 0.7742, 0.8867], ["O", 0.5585, 0.1694, 0.8666], ["O", 0.5478, 0.0874, 0.1563], ["O", 0.6858, 0.9394, 0.2556], ["O", 0.2246, 0.4796, 0.892], ["Ta", 0.9352, 0.3697, 0.6865], ["O", 0.6246, 0.9657, 0.4766], ["Hf", 0.1393, 0.8481, 0.8368], ["O", 0.8873, 0.1215, 0.3708], ["O", 0.4209, 0.3655, 0.4153], ["O", 0.3641, 0.9986, 0.9186], ["O", 0.4553, 0.836, 0.2927], ["O", 0.8132, 0.2415, 0.7099], ["Ta", 0.5657, 0.2655, 0.0463], ["Hf", 0.2863, 0.3196, 0.9715], ["O", 0.5028, 0.1629, 0.4101], ["O", 0.0037, 0.4137, 0.383], ["Hf", 0.8872, 0.4575, 0.01], ["Hf", 0.582, 0.5647, 0.9316], ["O", 0.2069, 0.0266, 0.7499], ["Hf", 0.3188, 0.46, 0.293], ["Ta", 0.1731, 0.9634, 0.2968], ["O", 0.4097, 0.6569, 0.9807], ["Hf", 0.3189, 0.1899, 0.4369], ["O", 0.9722, 0.2463, 0.5467], ["O", 0.2818, 0.6384, 0.1826], ["Ta", 0.9274, 0.7029, 0.1895], ["O", 0.0413, 0.568, 0.0554], ["O", 0.2357, 0.9148, 0.1481], ["O", 0.8674, 0.9296, 0.4977], ["O", 0.5998, 0.4764, 0.5366], ["O", 0.3229, 0.2679, 0.8016], ["Ta", 0.5665, 0.2995, 0.5037], ["Hf", 0.9394, 0.8317, 0.6296], ["O", 0.7743, 0.6028, 0.908], ["O", 0.5066, 0.2366, 0.6418], ["Hf", 0.4094, 0.1114, 0.7538], ["O", 0.6548, 0.7047, 0.5373], ["O", 0.3922, 0.2034, 0.0598], ["Hf", 0.8343, 0.1192, 0.5536], ["Hf", 0.4452, 0.8303, 0.8854], ["O", 0.2274, 0.5503, 0.4157], ["Hf", 0.3769, 0.0185, 0.0957], ["Hf", 0.693, 0.9977, 0.0855], ["Hf", 0.5307, 0.9962, 0.3329], ["O", 0.7197, 0.2433, 0.4881], ["O", 0.4778, 0.3991, 0.9679], ["O", 0.0711, 0.4773, 0.6148], ["O", 0.5758, 0.329, 0.2008], ["Hf", 0.0451, 0.2271, 0.3739], ["O", 0.8168, 0.7521, 0.2962], ["O", 0.0393, 0.6398, 0.2999], ["Ta", 0.065, 0.1089, 0.8053], ["O", 0.1502, 0.0896, 0.4312], ["O", 0.6098, 0.6408, 0.1019], ["O", 0.2233, 0.8616, 0.4231], ["O", 0.718, 0.0337, 0.6781], ["Hf", 0.4518, 0.7116, 0.1677], ["O", 0.0781, 0.2773, 0.7514], ["O", 0.4864, 0.5549, 0.2706], ["O", 0.5405, 0.5746, 0.7612], ["O", 0.4461, 0.7817, 0.5801], ["O", 0.3613, 0.0443, 0.5774], ["O", 0.7733, 0.8023, 0.7097], ["O", 0.5081, 0.944, 0.7491], ["Ta", 0.0638, 0.5545, 0.4451], ["O", 0.8629, 0.0257, 0.1399], ["O", 0.9373, 0.3094, 0.094], ["O", 0.6145, 0.7577, 0.8855], ["O", 0.713, 0.1727, 0.0215], ["O", 0.7445, 0.5066, 0.359], ["O", 0.2629, 0.4257, 0.117]]}, "run_times": ["r²SCAN and HSE06 on the channel's crystal in our DFT code (8 atoms): 227 s on 16 vCPUs (AMD EPYC).", "melt, quench and vibrations of the glass with PET-MAD, 6 runs (104 atoms): 1,465 to 3,469 s each on 4 vCPUs (AMD EPYC, Intel Xeon).", "r²SCAN relaxation of the glass in our DFT code, 6 runs (104 atoms): 164 to 480 s each on 16 vCPUs (AMD EPYC).", "levels of the glass in our DFT code, once with HSE06 and twice with dielectric-dependent PBE0, 6 runs (104 atoms): 425 to 805 s each on 16 vCPUs (AMD EPYC, Intel Xeon).", "melt and quench of the insulator on the channel with PET-MAD, 10 runs (230 atoms): 568 to 1,726 s each on 16 vCPUs (AMD EPYC, Intel Xeon).", "r²SCAN relaxation of the stack in our DFT code, 10 runs (230 atoms): 247 to 760 s each on 16 vCPUs (Intel Xeon)."]}